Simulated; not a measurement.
{"formula": "IrPd3Al4", "space_group": "R3", "property": "Mössbauer parameters", "of": {"nucleus": "193Ir"}, "method": {"name": "r²SCAN", "program": "dft", "known_error": "These runs use's own PAW data, which differ from the ground state's."}, "notes": ["Spin–orbit coupling is left out, which can move the gradients at and beside Ir. In our tests it moved some heavy elements' by next to nothing, and Bi's in Bi₂Se₃ by over half."], "values": {"sites": {"Ir": {"isomer_shift_mm_per_s": -0.27, "quadrupole_splitting_mm_per_s": 0.01, "Vzz_1e21_V_per_m2": 0.097, "asymmetry": 0, "Vzz_axis": "along c (towards a neighbouring Al)"}}}, "structure": {"cell": {"a": 6.913, "c": 8.293}, "sites": [["Ir", "3a", 0, 0, 0], ["Pd", "9b", 0.031, 0.7704, 0.471], ["Al", "3a", 0, 0, 0.6999], ["Al", "9b", 0.1062, 0.3939, 0.8993]], "relaxed_in": "r²SCAN", "starting_structure": "a calculated one from the Open Quantum Materials Database"}, "ground_state": {"method": "r²SCAN", "program": "dft", "energy_above_hull_meV_per_atom": 40, "magnetic_order": "none"}, "notes_on_the_results": {"notes": ["The parameters are for atoms at rest. Velocities are for the γ ray of 73 keV. The splitting has the sign of eQVzz, for the ground level's tabulated quadrupole moment Q of +751 mb (Stone, IAEA, INDC(NDS)-0833, 2021).", "By Löwdin's projections in the DFT code, Ir's d orbitals hold 8.23 electrons, and dxy + dx²−y² − (dxz + dyz)/2 − dz² is +0.04, with z along the axis of Vzz. These counts move charge from anions to cations, so they compare only between sites with like neighbours, and to about 0.03 electron. A positive imbalance makes Vzz more positive, but uneven p orbitals, which aren't counted, often outweigh it.", "The isomer shift is against Ir metal, from the density at the nucleus by a straight line that is fitted to the measured shifts of 7 sites. So few sites make the known error itself unsure, and five of them are complex ions, which we calculated in salts of our own choice."]}, "run_times": {"this_property": ["r²SCAN single point with electric field gradients (8 atoms, 3,456 k-points): 75 s on 4 vCPUs (Intel Xeon).", "r²SCAN single point with electric field gradients on a coarser k-mesh as a check (8 atoms, 2,000 k-points): 2.1 min on 4 vCPUs (Intel Xeon).", "r²SCAN single point (8 atoms, 864 k-points): 48 s on 4 vCPUs (Intel Xeon).", "Together these used 17 vCPU-minutes."]}}